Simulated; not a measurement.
{"formula": "NaGdTiO4", "space_group": "Pbcm", "property": "dielectric response", "method": {"name": "r²SCAN finite displacements for the vibrations and the Born charges, by forces and Berry phases, and HSE06 perturbation theory for the electronic permittivity, at 0 K, in its magnetic order", "program": "dft", "known_error": "In our tests of this method on magnetic insulators in which HSE06 gave a value, most of them with a U, the electronic permittivity was typically 5% from the measured one (12 crystals, whose mean errors reached 10%), and the static one typically 7% (15, many measured at room temperature, whose mean errors reached 21%)."}, "notes": ["The indices and the reflectance, at normal incidence, hold well below the gap and above the vibrations, and the polarisability is by Clausius and Mossotti's relation. A single permittivity is a mean over directions, and the single index and the reflectance follow from the mean electronic permittivity. The principal indices are listed lowest first, and the birefringence is their spread.", "Tensors have x along a and y in the plane of a and b, and a Born tensor is that of the atom at its site's listed position, with a row for each direction of the field. An element's sites are numbered in the structure's order.", "The listed frequencies are harmonic, at Γ and transverse, with each degenerate set given once, and a negative one is imaginary. Stability away from Γ wasn't calculated.", "The remaining notes are on the crystal's structure and ground state.", "In a wide-gap oxide of Ti, V, Nb, Ta, Mo or W, the gap in r²SCAN is typically 0 to 15% below the measured edge of absorption, by our tests.", "r²SCAN can choose the wrong magnetic order, or give one to a crystal that really has none."], "caution": "Some of these results are doubtful; see the notes after them.", "values": {"static_permittivity": null, "electronic_permittivity": 3.87, "ionic_permittivity": null, "refractive_index": 1.97, "principal_refractive_indices": [1.918, 1.981, 2.003], "birefringence": 0.085, "reflectance_below_the_gap": 0.106, "electronic_polarisability_Å3_per_formula_unit": 10.3, "static_permittivity_tensor": null, "electronic_permittivity_tensor": [[3.68, 0, 0], [0, 4.01, 0], [0, 0, 3.92]], "born_charges_e": [{"site": "Na", "mean": 1.22, "tensor": [[1.5, -0.07, 0], [0.02, 1.07, 0], [0, 0, 1.07]]}, {"site": "Gd", "mean": 3.58, "tensor": [[3.39, 0.11, 0], [-0.02, 3.84, 0], [0, 0, 3.51]]}, {"site": "Ti", "mean": 4.94, "tensor": [[3.89, -0.24, 0], [0.13, 5.53, 0], [0, 0, 5.4]]}, {"site": "O1", "mean": -2.7, "tensor": [[-1.42, 0, 0], [0, -3.35, -1.31], [0, -1.5, -3.32]]}, {"site": "O2", "mean": -2.66, "tensor": [[-1.44, 0, 0], [0, -3.38, 1.04], [0, 0.99, -3.17]]}, {"site": "O3", "mean": -1.96, "tensor": [[-3.48, 0.15, 0], [0.24, -1.2, 0], [0, 0, -1.19]]}, {"site": "O4", "mean": -2.42, "tensor": [[-2.45, -0.32, 0], [-0.42, -2.51, 0], [0, 0, -2.29]]}], "infrared_active_frequencies_cm-1": [62, 91, 95, 135, 144, 153, 154, 154, 154, 167, 180, 202, 230, 239, 251, 252, 298, 321, 328, 345, 399, 433, 458, 495, 532, 534, 562, 597, 623, 771, 837, 849], "permittivity_that_each_adds": null, "other_optical_frequencies_cm-1": [-82, 45, 60, 80, 99, 114, 115, 126, 128, 132, 135, 135, 146, 153, 159, 161, 169, 178, 199, 203, 216, 235, 239, 243, 266, 269, 276, 290, 316, 317, 323, 325, 366, 368, 372, 386, 448, 450, 460, 463, 479, 524, 532, 545, 597, 623, 772, 849, 909], "highest_polar_longitudinal_frequency_cm-1": 922}, "structure": {"cell": {"a": 12.571, "b": 5.353, "c": 5.252}, "sites": [["Na", "4d", 0.0854, 0.0016, 0.25], ["Gd", "4d", 0.3929, 0.0203, 0.25], ["Ti", "4d", 0.2329, 0.5073, 0.25], ["O", "4c", 0.2564, 0.25, 0], ["O", "4c", 0.7181, 0.25, 0], ["O", "4d", 0.0951, 0.5399, 0.25], ["O", "4d", 0.4334, 0.4417, 0.25]], "relaxed_in": "r²SCAN", "starting_structure": "a calculated one from the Materials Project"}, "ground_state": {"method": "r²SCAN", "program": "dft", "energy_above_hull_meV_per_atom": 13, "magnetic_order": "antiferromagnetic"}, "notes_on_the_results": {"notes": ["Those differ slightly, which adds to the error of any difference between the runs, and can by itself fail a check.", "Perturbation theory here doesn't take r²SCAN with spin, so the electronic permittivity is HSE06's, on the same structure. The field's k-mesh was a little too coarse. So HSE06's response is corrected by half of the change that PBEsol shows from that mesh to a converged one, since HSE06's electronic permittivity changed by about that share in our tests. Uncorrected, the mean electronic permittivity is 3.83.", "The static permittivity is too unsure to count as a result. A vibration at Γ is imaginary, at 82i cm⁻¹, so in r²SCAN the crystal would distort, unless zero-point motion or heat holds it. The ions' response holds only at a minimum. Moving the atoms along the vibration at 82i cm⁻¹ would lower the space group to P2_12_12. As calculated, the static permittivity would be 10.4 along a, 22.1 along b and 65.0 along c, with a mean of 32.5.", "The lowest optical vibration's kinetic energy is 63% O and 36% Gd, and the highest one's 75% O and 25% Ti.", "By site, the lowest vibration's kinetic energy is 38% O4, 36% Gd and 12% O1.", "The structure's symmetry forbids piezoelectricity.", "For comparison, the crystal was relaxed again and calculated wholly in PBEsol. Its volume there is 1.0% smaller. Its gap on the k-mesh is then 2.49 eV. That gives a mean electronic permittivity of 4.57 and no firm static one, with the lowest vibration at 88i cm⁻¹. That relaxation, and any run in PBEsol with phonons or Berry phases, count in this record's times, but not in its values."]}, "run_times": {"this_property": ["r²SCAN finite-difference Γ-point phonons with their ground state (28 atoms, 36 k-points, spin-polarised): 13 min on 16 vCPUs (AMD EPYC).", "r²SCAN single point with Berry-phase polarisation, 27 runs (28 atoms, 50 k-points, spin-polarised): 19 to 42 s each on 16 vCPUs (AMD EPYC), summing to 14 min.", "HSE06 single point (28 atoms, 8 k-points, spin-polarised): 49 s on 16 vCPUs (AMD EPYC).", "HSE06 DFPT permittivity and Born charges with their ground state (28 atoms, 8 k-points, spin-polarised): 30 min on 16 vCPUs (AMD EPYC).", "PBEsol single point (28 atoms, 36 k-points, spin-polarised): 48 s on 4 vCPUs (Intel Xeon 6975P-C).", "PBEsol single point (28 atoms, 100 k-points, spin-polarised): 35 s on 16 vCPUs (AMD EPYC).", "PBEsol single point (28 atoms, 100 k-points, spin-polarised): 25 s on 16 vCPUs (AMD EPYC).", "PBEsol single point with band energies, 2 runs (28 atoms, 100 k-points, spin-polarised): 26 s (bands at 4 k-points) and 52 s (bands at 70 k-points) on 16 vCPUs (AMD EPYC).", "PBEsol DFPT permittivity and Born charges with their ground state (28 atoms, 8 k-points, spin-polarised): 98 s on 16 vCPUs (AMD EPYC).", "PBEsol DFPT permittivity and Born charges with their ground state (28 atoms, 48 k-points, further k-points of its own for the field's response, spin-polarised): 89 s on 16 vCPUs (AMD EPYC).", "PBEsol relaxation (28 atoms, 36 k-points, spin-polarised, 6 steps): 67 s on 4 vCPUs (Intel Xeon 6975P-C).", "PBEsol single point with band energies (28 atoms, 100 k-points, bands at 71 k-points, spin-polarised): 6 s on one H100 GPU.", "PBEsol single point with band energies (28 atoms, 100 k-points, bands at 25 k-points, spin-polarised): 44 s on 16 vCPUs (AMD EPYC).", "PBEsol DFPT Γ-point phonons, permittivity and Born charges with their ground state (28 atoms, 48 k-points, further k-points of its own for the field's response, spin-polarised): 4.2 min on 16 vCPUs (AMD EPYC).", "Together these used 18 vCPU-hours and 6 s of an H100."]}}